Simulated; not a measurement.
{"fragment": "Al(CH3)3F", "formula": "AlC3H9F", "face": "Pt(111)", "about": "Part of a network of reactions for the thermal atomic layer deposition of Pt on itself. The slab was cut from the crystal at rev-vdW-DF2's lattice (a = 3.954 Å), and is 6.8 Å thick, with its lowest 50% of atoms held. In rev-vdW-DF2's tests of this slab with Cl, CO and an adatom, a finer k-mesh than the energies' moved an energy of adsorption by up to 0.02 eV (1.5%), a wider cell (where the site was the same) by 0.03 eV (1.7%), and more held layers by 0.04 eV (2.7%), where the percentages are of those energies' mean size.", "method": "Plane-wave PAW DFT. rev-vdW-DF2 made the structures and vibrations, from starts that learned potentials proposed, and r²SCAN+rVV10, optB88-vdW and RPBE are single points on those structures. optB88-vdW is close kin to rev-vdW-DF2, so their agreement shows little, and RPBE has no dispersion, so it binds large fragments too weakly. A star marks what is adsorbed. Each fragment is alone in its cell on a clean face, where a film that grows is crowded and rough. Energies are electronic, with no zero-point energy unless they say so. The slab is Pt76, with its lowest 38 atoms held, in a cell of 1.29 nm² by 22.5 Å, with a dipole correction. Its k-mesh is 2×2 shifted for structures and 3×3 shifted for energies, which are extrapolated from a Gaussian smearing of 0.2 eV. Each energy had a search for lower electronic states. rev-vdW-DF2's also tested for a magnet, and the other methods have spin only where it found one. Free molecules and solids were relaxed in rev-vdW-DF2 too, in cells and meshes of their own, and each method has one cutoff for them and the slab. Atoms count as bonded within 1.22 times the sum of their covalent radii plus 0.1 Å, and hollows of different stacking aren't told apart. Wavenumbers are with the slab held still, so by the reduced mass the stretch of a bond to one of its atoms is too low, by up to about half where that atom is much the lighter.", "search": "The learned potential PET-MAD relaxed 112 starts, which were made by docking it at random sites. It then tried 96 changes to the lowest. Another learned potential relaxed 144 more starts. DFT relaxed 2 of the proposed structures.", "known_errors": ["Against 9 binding energies of H, O and small molecules on Ru, Rh and Ir, derived from measurements, the mean absolute error was 0.33 eV (29% of the mean size) in rev-vdW-DF2, 0.49 (43%) in r²SCAN+rVV10, 0.33 (29%) in optB88-vdW and 0.29 (25%) in RPBE. In rev-vdW-DF2, all of them were too strong. RPBE's error is mostly that of NH₃ and two alkanes, which it binds too weakly or not at all. In rev-vdW-DF2, 7 differences between them of over 0.2 eV (0.61 on average) were 25% off, and 100% had the right sign. So rev-vdW-DF2 missed our pass mark (0.2 eV and 25%, with differences under 50% off and 85% right in sign). Trends between faces are barely tested. No measured case had a halogen, a precursor or a large ligand, or was on Mo or a compound.", "In all 26 whole reactions that were checked against tabulated enthalpies (of metal halides, carbonyls and RuO₄), all four methods put the way from the gaseous precursor to the film too far uphill, by a mean 1.6 to 1.9 eV a molecule (47% to 57% of the mean size). Their spread doesn't show this error, and how it's shared among the steps is unknown.", "A random 75 early fragments were searched again, about three times as hard and from another seed. In rev-vdW-DF2 that found a state over 0.1 eV lower (3% of a mean formation energy) in 6 of them, by at most 0.8 eV. The larger ones among them had had about 50 to 65 starts on PET-MAD, where later ones have 112."], "first_starts_that_became_something_else_on_PET-MAD": {"Al(CH3)2F* + CH3*": 70, "Al(CH3)F* + 2 CH3*": 19, "Al(CH3)F* + C2H6*": 3}, "formation_energy_eV": {"reaction": "Al(solid) + 3 CH4(g) + HF(g) → Al(CH3)3F* + 2 H2(g)", "rev-vdW-DF2": -1.63, "r²SCAN+rVV10": -2.21, "optB88-vdW": -1.81, "RPBE": 0.33, "range": "2.54 eV, 170% of their mean size (0.58 eV without RPBE)", "signs": "differ, but only by RPBE's"}, "in_rev-vdW-DF2": {"bonded": "Al to 3 Pt; C to 1 Pt (×3)", "bonds_to_the_slab_Å": {"Al1–Pt(s)": [2.43, 2.43, 2.44], "C2–Pt(s)": [2.13], "C6–Pt(s)": [2.13], "C10–Pt(s)": [2.13]}, "own_bonds_Å": {"Al1–F14": 1.67}, "bader_charge_e": 1.22, "bader_charges_e": {"Al1": 2.29, "C2": -0.18, "C6": -0.17, "C10": -0.18, "F14": -0.86}, "work_function_eV": {"clean": 5.95, "with_it": 5.41}, "d_band_centre_of_the_bonded_atoms_when_clean_eV": -2.18, "largest_move_of_a_slab_atom_Å": 0.37, "wavenumbers_cm-1": "60 66 83 99 103 187 188 193 194 214 219 253 259 268 450 450 452 762 762 766 780 784 785 810 1205 1206 1214 1374 1375 1380 1410 1416 1417 2918 2921 2922 2986 2988 2989 3024 3026 3028", "poses_and_their_eV_above_it_on_the_structures_mesh": [["Al to 3 Pt; C to 1 Pt (×3)", 0.0], ["Al to 3 Pt; C to 1 Pt (×3)", 0.03]], "structure_Å": "Al1 0.00 0.00 1.97; C2 2.52 0.33 2.31; H3 2.11 1.19 2.86; H4 2.36 -0.61 2.86; H5 3.61 0.48 2.22; C6 -0.99 -2.37 2.30; H7 -1.41 -3.39 2.21; H8 -0.04 -2.45 2.85; H9 -1.72 -1.77 2.85; C10 -1.46 2.09 2.30; H11 -2.05 1.35 2.86; H12 -2.07 3.00 2.22; H13 -0.55 2.36 2.86; F14 -0.02 -0.02 3.63; Pt(s) -1.05 1.44 0.32; Pt(s) 1.77 0.21 0.31; Pt(s) -0.69 -1.64 0.32"}, "run_times": ["a search for a fragment's poses with the learned potential PET-MAD (90 atoms): 979 s on 16 vCPUs (Intel Xeon).", "relaxations with a learned potential, and not DFT (90 atoms): 31 s on one shared H100.", "rev-vdW-DF2 relaxation of a slab, 3 runs (76 to 90 atoms): 82 to 129 s each on 16 vCPUs (AMD EPYC, Intel Xeon).", "rev-vdW-DF2 single point on a slab, with a search for lower electronic states, 3 runs (76 to 90 atoms): 46 to 1,435 s each on 16 vCPUs (AMD EPYC, Intel Xeon).", "r²SCAN+rVV10 single point on a slab, with a search for lower electronic states, 2 runs (76 to 90 atoms): 208 to 447 s each on 16 vCPUs (AMD EPYC, Intel Xeon).", "optB88-vdW single point on a slab, with a search for lower electronic states, 2 runs (76 to 90 atoms): 71 to 100 s each on 16 vCPUs (AMD EPYC).", "RPBE single point on a slab, with a search for lower electronic states, 2 runs (76 to 90 atoms): 78 to 210 s each on 16 vCPUs (AMD EPYC, Intel Xeon).", "rev-vdW-DF2 force constants of an adsorbate by finite differences in the DFT code, 3 runs (90 atoms): 776 to 1,157 s each on 16 vCPUs (Intel Xeon)."]}